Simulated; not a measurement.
{"formula": "Ni3O4", "space_group": "Fd-3m", "property": "surface energy and work function", "of": {"face": "(3 1 1)", "terminations": ["2 O (out of 3 O), with O at 0.14 Å beneath it as cut", "O (out of 3 O), with Ni at 0.55 Å beneath it as cut"]}, "method": {"name": "r²SCAN on a slab", "program": "dft", "known_error": "In our r²SCAN tests on four faces of Fe and Ni, work functions were 0.25 to 1.0 eV too low, and Fe's mean surface energy matched measurement; other magnets' are untested."}, "notes": ["The slab was started in the crystal's magnetic order, and no other was tried at the face.", "The surface stress is rough: in our test on one face of a metal, it went from 0.8 to 1.9 N/m with the mesh and the thickness.", "The moments are sizes, for each element's outermost atoms, however deep those lie. Each is within a sphere whose radius is about 0.4 of its atom's shortest bond, so a change in that bond at the face changes the value by that alone.", "The cut shares one plane's atoms unevenly between the two sides, and a face that ends in a whole plane can have very different values.", "The cut breaks 20.2 Ni–O (1.87 to 1.96 Å) bonds per nm², for the two new faces together.", "The slab's two sides differ, so its energy and stress are their means, and any pair of numbers is in the order of the terminations.", "The slab's atoms weren't shaken in DFT, so any distortion that orders the orbitals at the face may have been missed. In our tests with a U on six faces whose ions have a choice of orbitals, shaking lowered two surface energies, by 12 and 23%.", "The slab is bare and stoichiometric. A learned potential (PET-OMat) chose its cut and starting positions, from which r²SCAN relaxed it, with its middle held. A reconstruction may have been missed, and no other thickness was tried.", "The remaining notes are on the crystal's structure and ground state.", "Without a U, r²SCAN can turn an insulating oxide or halide with moments into a metal.", "r²SCAN can give a metal moments that are too large, or that the real one lacks, and can choose the wrong order."], "caution": "Some of these results are doubtful; see the notes after them.", "structure": {"origin_choice": 2, "cell": {"a": 8.111}, "sites": [["Ni", "8a", 0.125, 0.125, 0.125], ["Ni", "16d", 0.5, 0.5, 0.5], ["O", "32e", 0.2583, 0.2583, 0.2583]], "relaxed_in": "r²SCAN", "starting_structure": "a guess, made by putting other elements into another crystal's structure, and relaxing or resizing it with learned potentials", "slab": {"atoms": 70, "thickness_A": 12.2, "surface_cell": {"a": 5.74, "b": 9.93, "gamma": 106.8}}}, "values": {"mean_surface_energy_J_per_m2": 1.45, "work_function_eV": [5.27, 5.85], "mean_tensile_surface_stress_averaged_over_directions_N_per_m": 1.7, "outer_atoms_move_out_from_slab_middle_A": [{"O": -0.03}, {"O": -0.22}], "moment_within_spheres_of_topmost_atoms_μB": [{"Ni": 1.56}, {"Ni": 0.88}], "their_moment_within_spheres_in_the_crystal_μB": [{"Ni": 1.7}, {"Ni": 1.1}]}, "ground_state": {"method": "r²SCAN", "program": "dft", "energy_above_hull_meV_per_atom": 0, "magnetic_order": "ferrimagnetic"}, "notes_on_the_results": {"notes": ["Relaxing moves O atoms by up to 1.2 Å, so the values are of a face that has rearranged, and may no longer end as it was cut.", "In r²SCAN+U (U = 2.4 eV on Ni) the crystal is a metal. Here it's relaxed and cut without the U, which our slabs keep only for closed shells, or for magnets with a clear gap. The slab's d or f electrons may still have settled in other orbitals than the crystal's, which isn't checked directly.", "Another cut of this face gives 1.42 J/m², as the mean of its two sides.", "The remaining notes are on the crystal's structure and ground state.", "The crystal's relaxation began in space group I4_1/amd with 14 atoms in the primitive cell, and ended within 0.03 Å of the higher symmetry of space group Fd-3m."]}, "run_times": {"this_property": ["The learned potential PET-OMat, first guess at the structure, which DFT may not use (14 atoms): 12 s on 4 vCPUs (Intel Xeon).", "The learned potential PET-OMat, screening and relaxations of candidate slabs, 4 runs: from 1.7 min (at most 96 atoms, 1 face) to 4.8 min (at most 96 atoms, 6 faces) on 16 vCPUs, summing to 12 min.", "r²SCAN relaxation in a fixed cell, 6 runs (spin-polarised, cell with vacuum): from 64 s (42 atoms, 49 k-points, 5 steps) to 5.2 min (70 atoms, 28 k-points, 6 steps) on 16 vCPUs (AMD EPYC), summing to 19 min.", "r²SCAN single point, 11 runs (spin-polarised): from 39 s (14 atoms, 1,600 k-points) to 7.4 min (70 atoms, 60 k-points, cell with vacuum) on 16 vCPUs, summing to 30 min.", "Together these used 16 vCPU-hours.", "These runs were for 6 cuts of its faces together."]}}